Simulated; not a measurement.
{"formula": "YPt3Al9", "space_group": "R32", "property": "optical response and colour of a metal", "method": {"name": "r²SCAN", "program": "dft", "known_error": "In our tests on 21 metals, its reflectance near 633 nm missed the measured one by 4 percentage points in the median, but by 19 to 28 in copper, TiN and AuAl₂, and in an earlier test by 38 in VN."}, "notes": ["The spectrum is that of independent particles, without local fields or spin–orbit coupling. The free electrons' damping isn't calculated, but taken as 0.1 eV. The transitions between bands are smeared by 0.1 eV, and their lifetimes, which would smooth peaks and dips, are left out.", "A reflectance is a flat surface's at normal incidence, and the colour is that of its mirror reflection in daylight. They and ε are means over polarisations. The film is free-standing and has that mean ε, and the sunlight is AM1.5G. The sphere is far smaller than the wavelength, and a value for a range is a mean over photon energy.", "The lowest plasmon is taken as the first energy at which ε₁ rises through zero with an ε₂ under 2, or under 5 if that zero is sharp. The strongest peak of energy loss can lie far higher. Over 8 eV ε₁ often grazes zero, so the plasmon can be many eV wide, and another zero could have counted. Its energy hasn't been tested against measurement."], "structure": {"cell": {"a": 7.468, "c": 28.26}, "sites": [["Y", "6c", 0, 0, 0.1669], ["Pt", "18f", 0, 0.3411, 0.5815], ["Al", "6c", 0, 0, 0.0507], ["Al", "6c", 0, 0, 0.2832], ["Al", "6c", 0, 0, 0.385], ["Al", "9d", 0.3329, 0, 0], ["Al", "9e", 0.2041, 0, 0.5], ["Al", "18f", -0.0001, 0.6719, 0.4357]], "relaxed_in": "r²SCAN", "starting_structure": "a guess, made by putting other elements into a known structure and scaling its cell"}, "values": {"unscreened_plasma_energy_of_free_electrons_eV": 3.35, "least_unscreened_plasma_energy_over_polarisations_eV": 2.83, "polarisation_of_plasmon_and_onset": "across c", "lowest_plasmon_eV": 16.74, "interband_onset_eV": null, "reflectance_percent": {"450 nm": 49, "550 nm": 46, "633 nm": 49, "650 nm": 49}, "permittivity_at_633_nm": {"ε1": 12, "ε2": 20}, "interband_ε2": {"0.5 eV": 18, "0.75 eV": 15, "1 eV": 11, "1.25 eV": 12, "1.5 eV": 14, "2 eV": 20, "3 eV": 21, "5 eV": 8.2}, "colour_CIELAB": {"L*": 74, "a*": 2, "b*": -2, "C*": 3}, "sunlight_absorbed_by_an_opaque_piece_percent": 52, "daylight_through_a_10_nm_film_percent": 23, "width_of_hyperbolic_range_eV": 0.0, "absorption_of_a_small_sphere_in_water_um2_per_um3": {"400 to 700 nm": 9.4, "700 to 1350 nm": 4.6}, "mean_interband_ε2_from_800_to_2500_nm": 13}, "ground_state": {"method": "r²SCAN", "program": "dft", "energy_above_hull_meV_per_atom": 0, "magnetic_order": "none"}, "notes_on_the_results": {"notes": ["The free electrons' plasma energy is 3.35 eV (3.6 across c and 2.8 along c). The plasmon is given for light polarised across c, where the crystal conducts best. That polarisation's ε₁ first rises through zero at 0.90 eV, but with an ε₂ of 17 that is too damped to count as a plasmon. The lowest zero that is sharp, or has little loss, is the plasmon at 16.74 eV.", "Up to 8 eV, the mean ε₂ of the transitions between bands has a local peak of 21 at 2.9 eV. For light polarised across c, the ε₂ of the transitions between bands is already over 1 at 0.3 eV, the lowest energy that is looked at, so no onset is given. A clear window, in which it stays under 1 just above the plasmon, is looked for only where the plasmon lies under 5 eV.", "At 633 nm, depending on the polarisation, it reflects 48% across c and 51% along c, a contrast of 3 points.", "Between 0.5 and 5 eV, a small sphere of it in water absorbs with its most prominent peak at 0.78 eV, where its cross-section for each volume is 5.8 μm² per μm³ and ε is −0.53 + 7.5i for the polarisation that absorbs most. By 5 eV that cross-section has risen further, to 62. The sphere's plasmon needs ε₁ near −3.5 and a small ε₂.", "From 3.47 eV to 3.60 eV, ε₁ is negative for one polarisation and positive for another, and that is the widest of several such stretches. But to count as hyperbolic it has to be larger in size than ε₂ in both, and no such range is 0.05 eV wide. Within that stretch it comes nearest at 3.53 eV, where ε is 0.87 + 20i across c and −0.92 + 21i along c."]}, "run_times": {"this_property": ["r²SCAN single point with independent-particle optics (26 atoms, 196 k-points, 267 bands, k·p interpolation between the k-points): 2.4 min on 16 vCPUs (Intel Xeon)."]}}